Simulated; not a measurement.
{"material": "amorphous Zr₇₈Si₂₂ oxide", "family": "amorphous high-κ oxides", "design": {"base": "Zr", "second": "Si", "second_percent": 22, "third": null, "third_percent": 0, "fourth": null, "fourth_percent": 0, "nitrogen": 0}, "nominal_atomic_percent": {"O": 66.67, "Si": 7.33, "Zr": 26.0}, "method": "One cell of this glass, which learned potentials quenched from the melt and DFT then relaxed. One cell's values scatter about the glass's. Springs kept the hot anions from pairing. So fast a quench leaves more disorder than a real glass has, and the composition may really crystallise or unmix. VASP then calculated the cells in r²SCAN+rVV10 at one k-point, without spin. A cell counts as relaxed if no force is over 0.15 eV/Å. A learned potential proposes how the ions follow a strain or a field, and directions in which it slides are pinned. That can leave one cell's modulus a fifth too high. The moduli are Voigt's averages, an upper bound. Neighbours are counted within 1.32 times the cation's usual distance to its three nearest anions, and their means are over the cations. The mean bond length averages each kind of bond's median. The formation energy is from the elements' crystals and molecules, whose runs had their own cutoff and k-meshes, with no correction. The electrons' responses are plain r²SCAN's. The spectrum is of independent electrons on a finer mesh, with the empty bands raised by HSE06's shift. Tauc's line is fitted where α is 30,000 to 200,000 per cm, and no gap is given where it ends well below the cells' lowest transitions. The index is at 633 nm, from ε∞ in a finite field, with that spectrum's dispersion.", "check_against_measurements": {"summary": "Against measurements on dense films and bulk glasses of oxides and oxynitrides, this method's mean error, and its root-mean-square error in a change, were: density 1% low and 5% (45 cases); Young's modulus 18% low and 21% (29 cases); index 1% high and 3% (34 cases); dielectric constant κ 3% low and 37% (76 cases); Tauc gap 13% low and 23% (31 cases, and 1 with no value). Over amorphous materials of all sorts, they were 1% high and 2% for 50 bond lengths, and 1% high and 13% for 53 coordination numbers. No formation energy or thermal conductivity was compared.", "properties": {"density": {"bar": "met", "least_change_taken_as_resolved": "12%"}, "Young's modulus": {"bar": "missed, with an error in a change of 21% (23% among films), against a bar of 11% and 64% for predicting no change", "least_change_taken_as_resolved": "26%"}, "refractive index": {"bar": "missed, with an error in a change of 4.1% among films, against a bar of 3.5% and 19% for predicting no change", "least_change_taken_as_resolved": "7%"}, "dielectric constant κ": {"bar": "missed, with an error in a change of 37% (45% among films), against a bar of 15% and 90% for predicting no change", "least_change_taken_as_resolved": "57%"}, "Tauc gap": {"bar": "missed, with an error in a change of 23%, against a bar of 9% and 39% for predicting no change", "least_change_taken_as_resolved": "26%"}, "mean bond length": {"bar": "missed, with an error in a change of 2.7% among films, against a bar of 2% and 22% for predicting no change", "least_change_taken_as_resolved": "4%"}, "mean coordination number": {"bar": "missed, with an error in a change of 13% (15% among films), against a bar of 10% and 69% for predicting no change", "least_change_taken_as_resolved": "17%"}}}, "known_limit": "In the comparison with measurements, five of nine films with much La or Zr had a calculated κ of 1.6 to 1.8 times the measured one, though two of LaLuO₃ had a third too little. So a rise in κ that comes from adding either may not be real.", "atoms_in_the_cell": {"O": 68, "Si": 8, "Zr": 26}, "density_g_per_cm3": 4.765, "youngs_modulus_gpa": 125.861, "mean_coordination": 5.853, "mean_bond_length_angstrom": 2.044, "formation_energy_ev_per_atom": -3.474, "static_dielectric_constant": 18.459, "refractive_index": 2.04, "tauc_gap_ev": 5.197, "bulk_modulus_gpa": 112.693, "shear_modulus_gpa": 47.897, "electronic_dielectric_constant": 4.035, "hse06_gap_between_levels_at_gamma_ev": 5.071, "failures": [], "structure_from_the_learned_potential": {"cubic_cell_side_angstrom": 10.891, "positions_angstrom": {"O": [[5.245, 8.979, 10.095], [9.459, 0.261, 8.148], [2.303, 5.901, 6.442], [4.973, 6.832, 5.794], [1.826, 2.433, 9.05], [3.499, 9.091, 2.72], [5.826, 1.726, 0.856], [3.031, 4.043, 4.723], [0.771, 5.346, 4.272], [8.597, 2.746, 3.181], [3.448, 8.872, 5.278], [9.323, 5.765, 10.175], [7.079, 2.745, 7.768], [4.447, 1.812, 8.81], [2.35, 10.739, 8.572], [10.653, 7.729, 1.083], [7.355, 4.897, 1.687], [0.848, 3.727, 6.32], [0.976, 5.44, 9.462], [10.5, 8.374, 7.563], [3.182, 6.832, 8.819], [3.433, 4.194, 8.363], [4.604, 9.542, 7.696], [7.554, 3.583, 10.48], [5.686, 6.677, 2.699], [10.043, 3.824, 8.422], [4.987, 3.733, 3.163], [3.061, 1.153, 0.759], [9.143, 3.413, 6.093], [5.154, 4.198, 6.03], [7.419, 0.357, 3.093], [10.111, 4.942, 2.025], [10.429, 5.905, 6.903], [6.246, 9.438, 1.779], [6.752, 2.199, 4.997], [2.079, 8.672, 7.359], [0.652, 10.776, 6.542], [0.733, 1.261, 1.951], [9.183, 8.496, 5.133], [3.061, 8.557, 0.256], [8.844, 1.339, 0.953], [1.221, 9.616, 1.38], [9.966, 10.115, 3.188], [4.567, 0.291, 5.452], [6.902, 7.182, 0.313], [8.363, 7.162, 2.607], [6.981, 0.392, 9.777], [5.861, 5.645, 8.709], [1.834, 6.564, 0.978], [4.51, 6.201, 0.336], [7.905, 5.746, 6.983], [4.874, 3.824, 10.656], [3.095, 1.979, 6.63], [1.133, 8.191, 3.996], [6.863, 8.27, 7.064], [3.147, 6.669, 3.608], [8.97, 0.793, 5.118], [1.797, 10.755, 4.386], [10.589, 3.456, 10.869], [7.04, 5.334, 4.302], [8.369, 8.408, 9.136], [3.743, 1.535, 3.222], [8.631, 9.543, 0.955], [6.823, 10.765, 6.997], [6.578, 8.77, 4.327], [2.471, 3.744, 0.817], [0.243, 0.354, 10.308], [1.041, 8.423, 9.775]], "Si": [[10.444, 4.651, 9.75], [2.799, 8.217, 3.94], [1.737, 4.738, 5.396], [1.384, 8.172, 0.519], [3.168, 2.57, 8.171], [7.975, 1.555, 4.05], [10.303, 4.242, 6.88], [7.199, 6.033, 2.836]], "Zr": [[8.86, 3.466, 1.335], [6.632, 9.525, 8.688], [5.471, 9.24, 5.806], [0.306, 10.167, 8.469], [4.696, 5.517, 4.211], [4.222, 2.751, 1.547], [1.156, 6.956, 7.849], [8.821, 7.61, 0.058], [4.398, 5.794, 7.402], [8.099, 9.109, 3.239], [3.289, 8.989, 9.147], [0.478, 6.242, 2.548], [6.186, 2.29, 9.584], [4.912, 8.092, 1.144], [1.343, 2.045, 0.022], [8.264, 1.217, 6.984], [8.732, 7.538, 6.958], [10.315, 10.774, 1.225], [7.244, 4.202, 6.087], [2.438, 0.081, 2.479], [2.763, 10.633, 6.432], [10.87, 9.727, 4.9], [6.37, 5.305, 10.595], [4.493, 2.31, 4.952], [3.017, 5.189, 10.384], [7.088, 0.207, 0.999]]}}, "structure_relaxed_by_dft": {"cubic_cell_side_angstrom": 10.869, "positions_angstrom": {"O": [[5.253, 8.999, 10.102], [9.419, 0.269, 8.177], [2.296, 5.901, 6.418], [4.973, 6.801, 5.77], [1.771, 2.428, 9.013], [3.473, 9.08, 2.713], [5.808, 1.722, 0.864], [3.023, 4.04, 4.693], [0.738, 5.341, 4.271], [8.59, 2.746, 3.173], [3.471, 8.852, 5.266], [9.302, 5.739, 10.143], [7.039, 2.739, 7.742], [4.401, 1.81, 8.809], [2.338, 10.73, 8.586], [10.618, 7.732, 1.08], [7.35, 4.887, 1.674], [0.851, 3.717, 6.307], [0.976, 5.429, 9.417], [10.542, 8.436, 7.33], [3.177, 6.833, 8.8], [3.411, 4.195, 8.349], [4.637, 9.556, 7.699], [7.535, 3.563, 10.449], [5.686, 6.659, 2.674], [10.01, 3.791, 8.401], [5.004, 3.712, 3.155], [3.051, 1.133, 0.763], [9.122, 3.398, 6.075], [5.133, 4.186, 6.021], [7.426, 0.345, 3.092], [10.089, 4.931, 1.988], [10.415, 5.894, 6.923], [6.24, 9.415, 1.804], [6.758, 2.185, 4.995], [2.13, 8.68, 7.327], [0.655, 10.819, 6.561], [0.726, 1.261, 1.964], [9.099, 8.468, 5.113], [3.036, 8.543, 0.231], [8.822, 1.317, 0.949], [1.218, 9.587, 1.393], [9.967, 10.045, 3.225], [4.587, 0.299, 5.44], [6.905, 7.188, 0.279], [8.38, 7.132, 2.606], [6.958, 0.406, 9.743], [5.855, 5.607, 8.685], [1.811, 6.554, 0.97], [4.503, 6.208, 0.326], [7.902, 5.73, 6.971], [4.857, 3.825, 10.64], [3.086, 1.98, 6.617], [1.125, 8.167, 4.043], [6.825, 8.213, 7.086], [3.136, 6.656, 3.586], [8.979, 0.788, 5.119], [1.79, 10.689, 4.42], [10.569, 3.432, 10.838], [7.032, 5.319, 4.294], [8.447, 8.404, 9.066], [3.698, 1.549, 3.23], [8.606, 9.514, 0.94], [6.864, 10.708, 6.954], [6.555, 8.701, 4.32], [2.46, 3.729, 0.807], [0.23, 0.335, 10.32], [0.97, 8.391, 9.731]], "Si": [[10.431, 4.63, 9.72], [2.79, 8.2, 3.943], [1.73, 4.731, 5.374], [1.368, 8.159, 0.501], [3.13, 2.574, 8.155], [7.98, 1.549, 4.045], [10.282, 4.226, 6.868], [7.201, 6.016, 2.831]], "Zr": [[8.838, 3.441, 1.312], [6.642, 9.512, 8.668], [5.476, 9.217, 5.796], [0.292, 10.177, 8.472], [4.685, 5.499, 4.186], [4.206, 2.75, 1.549], [1.163, 6.978, 7.809], [8.824, 7.597, 0.029], [4.389, 5.793, 7.386], [8.076, 9.084, 3.238], [3.308, 9.002, 9.123], [0.432, 6.25, 2.551], [6.151, 2.295, 9.561], [4.895, 8.091, 1.144], [1.337, 2.016, 0.025], [8.262, 1.236, 6.977], [8.712, 7.524, 6.946], [10.286, 10.729, 1.278], [7.219, 4.196, 6.08], [2.422, 0.089, 2.509], [2.754, 10.62, 6.411], [10.822, 9.662, 5.002], [6.363, 5.299, 10.578], [4.493, 2.299, 4.951], [3.001, 5.19, 10.363], [7.063, 0.198, 0.984]]}}, "run_times": ["melt and quench on the learned potential PET-MAD-S 1.6 (with VASP's single points, to correct its pressure), 6 runs (99 to 102 atoms): 4,389 to 6,895 s each on 4 vCPUs (AMD EPYC, Intel Xeon).", "r²SCAN+rVV10 relaxation in VASP, 6 runs (99 to 102 atoms): 283 to 680 s each on 16 vCPUs (AMD EPYC, Intel Xeon).", "r²SCAN response to a field in VASP, 4 runs (99 to 102 atoms): 1,019 to 2,737 s each on 16 vCPUs (AMD EPYC, Intel Xeon).", "r²SCAN+rVV10 force constants in VASP, 4 runs (99 to 102 atoms): 545 to 965 s each on 16 vCPUs (AMD EPYC, Intel Xeon).", "r²SCAN+rVV10 elastic constants in VASP, 6 runs (99 to 102 atoms): 671 to 5,325 s each on 16 vCPUs (AMD EPYC, Intel Xeon).", "HSE06 levels in VASP, 4 runs (99 to 102 atoms): 140 to 299 s each on 16 vCPUs (AMD EPYC, Intel Xeon).", "r²SCAN optical spectrum in VASP, 4 runs (99 to 102 atoms): 771 to 959 s each on 16 vCPUs (AMD EPYC)."]}